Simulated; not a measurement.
{"formula": "Zn2GeSiAs4", "space_group": "I-4", "property": "spin–orbit splittings at the band edges", "method": {"name": "r²SCAN with spin–orbit coupling", "program": "dft", "known_error": "In our tests on 11 semiconductors with no atom heavier than tellurium, r²SCAN's split-off energies were typically 5% under the measured ones (in Carrier and Wei, arXiv:cond-mat/0403409), while its gaps are usually too narrow, and its spin splittings have had only one test against measurement (Sakano et al., arXiv:1205.3005)."}, "notes": ["The bands, and so the gap, were made self-consistent with spin–orbit coupling, with no atom moved.", "Coordinates of k are in the reciprocal axes of the conventional cell."], "structure": {"cell": {"a": 5.64, "c": 11.06}, "sites": [["Zn", "2a", 0, 0, 0], ["Zn", "2c", 0, 0.5, 0.25], ["Ge", "2b", 0, 0, 0.5], ["Si", "2d", 0, 0.5, 0.75], ["As", "8g", 0.2431, 0.256, 0.6276]], "relaxed_in": "r²SCAN", "starting_structure": "a calculated one from the Open Quantum Materials Database"}, "values": {"r²SCAN_gap_without_the_coupling_eV": 0.99, "r²SCAN_gap_with_the_coupling_eV": 0.92, "valence_top_at": "near k = (0.01, 0, 0)", "conduction_bottom_at": "zone-boundary point k = (0.5, 0.5, 0)", "valence_split_off_energy_eV": 0.29, "valence_spin_splitting_meV": 2, "valence_spin_splitting_coefficient_α_eV_Å": 0.19, "conduction_spin_splitting_meV": 1, "conduction_spin_splitting_coefficient_α_eV_Å": 0.09}, "ground_state": {"method": "r²SCAN", "program": "dft", "energy_above_hull_meV_per_atom": 0, "magnetic_order": "none"}, "notes_on_the_results": {"notes": ["Without the coupling, the valence edge at Γ has three levels within 85 meV. With it, the second pair of levels there lies 59 meV lower than the first, and the third 329 meV lower. That fits one threefold level which the crystal field has split, with a split-off energy of 292 meV, though the levels' orbitals weren't examined.", "Without the coupling, the conduction edge isn't a threefold level that lies clear of the other bands, so it gets no split-off energy.", "Spins at the valence edge: the band's two branches lie 2.2 meV apart. The edge lies 0.006 Å⁻¹ from Γ, where time reversal makes them meet, and under 1 meV higher than the band there. Near Γ they part by 2αk, with a linear coefficient α of 0.19 eV Å across [0 0 1] and next to nothing along it. The spins turn the opposite way to k as k goes round the point, in Dresselhaus's pattern. Their component along any one axis makes up at most 50% of their squared length, with each direction of k weighted by its splitting squared.", "Spins at the conduction edge: the band's two branches lie within 1 meV of each other. Near the zone-boundary point k = (0.5, 0.5, 0) they part by 2αk, with a linear coefficient α of 0.09 eV Å across [3 1 0] and next to nothing along it. The spins mix Rashba's pattern with a radial one. Their component along any one axis makes up at most 63% of their squared length, with each direction of k weighted by its splitting squared.", "The remaining notes are on the crystal's structure and ground state.", "At its size, the gap in r²SCAN is typically 20 to 40% too narrow, by our tests, and can be under half the real one."]}, "run_times": {"this_property": ["r²SCAN+SOC single point with band energies (8 atoms, 4×4×4 k-mesh, with a search for the band edges): 68 s on 16 vCPUs (AMD EPYC)."]}}